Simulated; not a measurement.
{"formula": "ZrTiGa2", "space_group": "Pmmm", "property": "orbital make-up of the electronic states", "method": {"name": "r²SCAN, with Löwdin's projections of the states", "program": "our DFT code", "known_error": "In our tests on 61 crystals, our DFT code and VASP agreed within 0.05 eV on a centre and 1 point on a share nine times in ten, but another choice of orbitals often changes a share by 10 to 60% of itself, and typically moves a centre by 0.1 eV, or by 0.3 for an early metal's d and 0.7 for a metal's p."}, "notes": ["Our DFT code projects the states on free atoms' orbitals, made orthogonal by Löwdin's method, and our own script averages over energy, so counts and shares are approximate.", "A shell's centre is the mean energy of the middle 80% of its filled states, over all its element's atoms, and its marks are the means around their 10% and 90% points. Its count includes its share of the bonds, so a formally empty shell has one too.", "Energies are from the Fermi level, and states are counted down to −17 eV. A shell may have gaps between its marks, so its centre is a mean and needn't be a level. Weight in a distant band can pull a mark far out, and the centre too.", "Densities of states are of both spins, and are converged to about 5%, except beside narrow peaks and in dips. Those at the Fermi level are averaged over about 0.1 eV, so beside a steep edge they take in its tail.", "The rest of the states lies in shells that aren't named, such as most elements' outer s, or in no orbital, as between the atoms. Most metals' empty p shells aren't projected on, so their neighbours' counts and shares take in part of that weight."], "caution": "The crystal's structure or ground state is in some doubt; see the notes after the results.", "values": {"filled_shells": {"Zr 4d": {"electrons_per_atom": 3.2, "centre_eV": -2.07, "lower_mark_eV": -5.7, "upper_mark_eV": -0.5}, "Ti 3d": {"electrons_per_atom": 2.9, "centre_eV": -1.68, "lower_mark_eV": -4.7, "upper_mark_eV": -0.4}, "Ga 4s": {"electrons_per_atom": 1.1, "centre_eV": -6.99, "lower_mark_eV": -9.3, "upper_mark_eV": -3.5}, "Ga 4p": {"electrons_per_atom": 2.3, "centre_eV": -3.11, "lower_mark_eV": -7.2, "upper_mark_eV": -1.1}}, "states_at_the_fermi_level_per_eV_per_atom": 0.58, "mean_states_per_eV_per_atom_in_ranges_from_the_fermi_level": {"−1.5 to 0 eV": 0.59, "−0.3 to 0 eV": 0.5, "0 to 0.3 eV": 0.66, "0 to 1.5 eV": 0.72}, "shares_at_the_fermi_level_percent": {"Ti 3d": 47, "Zr 4d": 31, "Ga 4p": 14, "Ga 4s": 3, "the rest": 5}, "states_at_the_fermi_level_per_eV_per_atom_of_its_element": {"Zr 4d": 0.73, "Ti 3d": 1.09, "Ga 4s": 0.029, "Ga 4p": 0.17}}, "structure": {"cell": {"a": 2.919, "b": 3.969, "c": 5.915}, "sites": [["Zr", "1a", 0, 0, 0], ["Ti", "1c", 0, 0, 0.5], ["Ga", "2t", 0.5, 0.5, 0.2717]], "relaxed_in": "r²SCAN", "starting_structure": "a calculated one from the Alexandria database"}, "ground_state": {"method": "r²SCAN", "program": "our DFT code", "energy_above_hull_meV_per_atom": 92, "magnetic_order": "antiferromagnetic"}, "notes_on_the_results": {"notes": ["Within 1.5 eV of the Fermi level the density of states, per eV and atom and averaged over about 0.1 eV, is highest (1.13) at the upper end of that range. Within 1.5 eV of the Fermi level it is lowest (0.46) at −0.35 eV.", "The remaining notes are on the crystal's structure and ground state.", "Only some starts reach its moments, and DFT often gives such a metal moments that the real one lacks, so this one's may not be real."]}, "run_times": {"this_property": ["Our DFT code, r²SCAN single point with density of states (8 atoms, 324 k-points, 2,244-point k-mesh for the density of states, spin-polarised): 53 s on 16 vCPUs (Intel Xeon)."]}}